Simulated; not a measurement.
{"material": "amorphous SiO₂ on monolayer WS₂", "family": "amorphous insulators on monolayer channels", "design": {"channel": "WS2", "host": "Si", "guest": "Si", "share": 0.1, "nitrogen": 0}, "what": "one periodic stack of amorphous SiO₂ and monolayer WS₂, with two interfaces", "formula": "W12H8O88S24Si42", "method": "A stack is periodic, with one perfect trigonal prismatic sheet of 12 formula units between the two faces of a film of the insulator. The film was melted and quenched alone by the learned potential PET-MAD, with every mass set to 25 u, and four hydrogens on each face, which extra anions balance (two H₂O in an oxide). Restraints kept it within 21 Å, the anions apart, and each hydrogen on an anion near its face. That potential, with D3's dispersion, laid the sheet on the film and set the stack's height. Then r²SCAN+rVV10 relaxed its atoms for up to about eight steps at Γ, and r²SCAN at one other k-point lined up the sheet and the film's middle by the potentials at their atoms. The insulator's edges are medians over 6 cells of the glass alone, which PET-MAD quenched and r²SCAN relaxed. They are from PBE0 with 1/ε∞ of exact exchange, in one snapshot of PET-MAD's zero-point and 300 K vibrations. The sheet is cut from the 2H crystal, as r²SCAN+rVV10 relaxes that. Its edges are the free sheet's in HSE06, each moved as spin–orbit coupling moves r²SCAN's. The code is our DFT code, but for the crystal, the spin–orbit shifts and the glass's ε∞, which are VASP's.", "check_against_measurements": {"summary": "This method failed its check, against 20 barriers for holes by photoemission on MoS₂ and WS₂ of one or more layers. A change of insulator was 1.31 eV off (root mean square), where 0.5 was allowed and predicting no change gives 1.28. The values were 1.0 eV off, and the worst, one each of TiO₂ and ZnO, 2.5 eV. Three changes of channel on silica were 0.95 eV off, against 0.57. Six conduction edges by internal photoemission were from 0.4 eV too low to 1.4 eV too high. These figures are from before hydrogen was tethered to the anions in the melt. The channel's gap, which the barrier for electrons subtracts, is unchecked, as are the density, the permittivity and the bonds.", "properties": {}}, "caveats": ["The barriers rest on the dipoles of the film's faces, which the potential and the assumed amount of hydrogen set, and the standard errors leave that out. The potential feels no long-range field, and nothing keeps a film unpolarised. So a stack's barriers are for the film's middle, between faces whose own can differ by 2 eV. An insulator that is grown on a sheet may meet it quite differently, and its screening of the sheet's gap isn't included.", "A stack has a gap if r²SCAN gives it over 0.3 eV at its one k-point. The others are averaged in, and the mean is unsound if they are the majority.", "By our own rule, a cell is partly crystallised if its cations' strongest Bragg peak is over half a perfect crystal's. Glassy ones have 0.15 to 0.4 of it, and some lie between.", "The hybrid's gaps of these glasses can miss those of real films by about 2 eV either way. Silica's is 9.9 eV against a measured 8.9 (Afanas'ev and Stesmans, 2000).", "The quick quench leaves defects in some films, such as molecules of water, or silicon with under four anions."], "against_photoemission": "In this design's mean, the barrier for holes is 0.62 eV above one group's measured value. In this design's estimate for four sheets, against channels of more than one layer, the insulator's conduction edge over the channel's valence edge is 0.86 eV above one group's measured value, and the barrier for holes is 0.50 eV above one group's measured value.", "this_stack": {"electron_barrier_ev": 3.526, "hole_barrier_ev": 4.214, "r2scan_gap_at_one_k_point_ev": 2.421}, "mean_of_all_stacks": {"electron_barrier_ev": 3.15, "hole_barrier_ev": 4.59, "percent_with_a_gap": 81.25}, "partly_crystallised": false, "strongest_bragg_peak_of_the_cations": 0.22, "closest_pair_across_without_hydrogen": {"atoms": "S–O", "angstrom": 2.81}, "hydrogens_on_no_anion": 0, "quench_ps": 13.8, "structure_from_learned_potential": {"lattice_angstrom": [[10.97, 0.0, 0.0], [-5.485, 9.5, 0.0], [0.0, 0.0, 27.71]], "sites_fractional": [["W", 0.1384, 0.6586, 0.0612], ["S", 0.8044, 0.325, 0.0049], ["S", 0.8049, 0.3251, 0.1177], ["W", 0.3046, 0.9918, 0.0619], ["S", 0.9714, 0.6579, 0.0049], ["S", 0.9716, 0.6585, 0.1177], ["W", 0.1378, 0.1583, 0.0614], ["S", 0.8057, 0.8244, 0.0043], ["S", 0.8039, 0.8249, 0.1171], ["W", 0.3039, 0.4906, 0.0607], ["S", 0.9721, 0.1588, 0.0045], ["S", 0.9706, 0.158, 0.1174], ["W", 0.4716, 0.8253, 0.0606], ["S", 0.1375, 0.4918, 0.0046], ["S", 0.1387, 0.492, 0.1174], ["W", 0.4708, 0.3241, 0.0617], ["S", 0.139, 0.992, 0.0051], ["S", 0.1375, 0.9919, 0.118], ["W", 0.6388, 0.6583, 0.0604], ["S", 0.3055, 0.3241, 0.0049], ["S", 0.3042, 0.3255, 0.1177], ["W", 0.8051, 0.9916, 0.0606], ["S", 0.4715, 0.658, 0.0043], ["S", 0.4715, 0.6575, 0.1161], ["W", 0.6382, 0.1583, 0.0613], ["S", 0.3048, 0.8258, 0.0049], ["S", 0.3054, 0.825, 0.1175], ["W", 0.8059, 0.4915, 0.0611], ["S", 0.4704, 0.1578, 0.0062], ["S", 0.4725, 0.1587, 0.1183], ["W", 0.9718, 0.825, 0.0612], ["S", 0.638, 0.4898, 0.0051], ["S", 0.6394, 0.4928, 0.117], ["W", 0.9714, 0.3248, 0.0611], ["S", 0.638, 0.9924, 0.0044], ["S", 0.6382, 0.9911, 0.117], ["O", 0.2005, 0.19, 0.4756], ["O", 0.0122, 0.6771, 0.7554], ["Si", 0.9881, 0.878, 0.3693], ["Si", 0.0278, 0.6743, 0.8114], ["O", 0.5276, 0.0731, 0.5251], ["Si", 0.2751, 0.4144, 0.2932], ["Si", 0.7701, 0.717, 0.2898], ["O", 0.0503, 0.501, 0.3117], ["O", 0.5832, 0.576, 0.7942], ["Si", 0.1567, 0.2077, 0.5307], ["O", 0.5255, 0.5708, 0.7046], ["O", 0.4738, 0.7362, 0.7596], ["O", 0.3097, 0.6969, 0.4488], ["O", 0.4612, 0.7947, 0.2084], ["O", 0.0463, 0.6526, 0.432], ["Si", 0.1759, 0.6386, 0.4136], ["O", 0.6733, 0.1633, 0.2936], ["Si", 0.9279, 0.2061, 0.5833], ["O", 0.6346, 0.2357, 0.4469], ["O", 0.9978, 0.3508, 0.6136], ["Si", 0.8244, 0.9475, 0.7681], ["Si", 0.8151, 0.5177, 0.8646], ["O", 0.3084, 0.5704, 0.3064], ["O", 0.5734, 0.8835, 0.5607], ["O", 0.5882, 0.7982, 0.4722], ["O", 0.7037, 0.9942, 0.3542], ["O", 0.3613, 0.0813, 0.4593], ["O", 0.4423, 0.0131, 0.2411], ["Si", 0.5913, 0.4326, 0.7863], ["O", 0.3018, 0.2035, 0.3886], ["O", 0.5571, 0.2186, 0.9107], ["Si", 0.3132, 0.1485, 0.7961], ["Si", 0.0719, 0.5171, 0.5993], ["O", 0.1321, 0.0611, 0.6639], ["O", 0.706, 0.4165, 0.5175], ["O", 0.2314, 0.6841, 0.7234], ["O", 0.014, 0.2178, 0.5332], ["O", 0.1816, 0.1573, 0.8233], ["Si", 0.035, 0.3911, 0.3537], ["O", 0.1988, 0.3554, 0.242], ["Si", 0.6472, 0.3847, 0.4628], ["O", 0.8961, 0.6956, 0.8405], ["O", 0.6696, 0.4248, 0.8347], ["O", 0.8774, 0.2657, 0.359], ["O", 0.9067, 0.1227, 0.291], ["O", 0.9359, 0.0909, 0.6177], ["O", 0.9635, 0.5199, 0.5592], ["O", 0.6592, 0.7215, 0.6301], ["Si", 0.5189, 0.0822, 0.676], ["O", 0.4952, 0.4804, 0.2175], ["O", 0.5059, 0.9619, 0.4356], ["O", 0.1106, 0.6272, 0.6418], ["O", 0.9506, 0.2039, 0.8257], ["Si", 0.78, 0.3682, 0.7211], ["Si", 0.022, 0.1094, 0.8088], ["Si", 0.7831, 0.1344, 0.3228], ["Si", 0.5757, 0.6711, 0.7515], ["O", 0.1757, 0.1216, 0.3026], ["O", 0.2148, 0.5506, 0.5697], ["O", 0.4567, 0.9516, 0.8853], ["O", 0.6606, 0.7591, 0.3118], ["O", 0.9804, 0.0743, 0.7505], ["O", 0.7457, 0.7893, 0.5422], ["Si", 0.5057, 0.6329, 0.6543], ["O", 0.7689, 0.1566, 0.5675], ["O", 0.8276, 0.2989, 0.7643], ["O", 0.2865, 0.3549, 0.5476], ["O", 0.9199, 0.4919, 0.6958], ["O", 0.1323, 0.8321, 0.6861], ["O", 0.687, 0.436, 0.7419], ["O", 0.9073, 0.7744, 0.3243], ["Si", 0.0385, 0.0236, 0.6161], ["Si", 0.7981, 0.1765, 0.802], ["Si", 0.3348, 0.507, 0.5698], ["O", 0.6626, 0.2279, 0.6903], ["O", 0.9531, 0.5213, 0.8389], ["O", 0.7886, 0.4893, 0.9193], ["O", 0.3775, 0.0932, 0.6737], ["Si", 0.5188, 0.1414, 0.2796], ["Si", 0.9067, 0.6596, 0.4463], ["O", 0.2393, 0.7457, 0.2644], ["Si", 0.2168, 0.9994, 0.6944], ["O", 0.8961, 0.9413, 0.8219], ["O", 0.3927, 0.5031, 0.6229], ["O", 0.1807, 0.7927, 0.8293], ["O", 0.4862, 0.358, 0.457], ["Si", 0.3986, 0.778, 0.7158], ["O", 0.9368, 0.8554, 0.6118], ["O", 0.2291, 0.7177, 0.3613], ["Si", 0.5876, 0.8367, 0.3374], ["O", 0.6906, 0.546, 0.2872], ["Si", 0.0396, 0.1318, 0.3204], ["O", 0.156, 0.9342, 0.3643], ["Si", 0.6039, 0.0412, 0.57], ["O", 0.9204, 0.797, 0.4187], ["Si", 0.5951, 0.7731, 0.5295], ["Si", 0.3376, 0.2121, 0.4466], ["O", 0.4474, 0.7387, 0.6652], ["Si", 0.208, 0.6423, 0.3098], ["O", 0.7299, 0.0214, 0.7761], ["Si", 0.51, 0.0856, 0.4682], ["Si", 0.5401, 0.4291, 0.2659], ["O", 0.4103, 0.1041, 0.3247], ["O", 0.131, 0.3129, 0.3326], ["O", 0.1352, 0.0823, 0.5669], ["Si", 0.4766, 0.8027, 0.4365], ["O", 0.4882, 0.8592, 0.3002], ["O", 0.1119, 0.4692, 0.4023], ["O", 0.4741, 0.9497, 0.7132], ["O", 0.4306, 0.3061, 0.7801], ["O", 0.9755, 0.022, 0.3649], ["O", 0.7374, 0.7998, 0.7421], ["O", 0.2355, 0.0426, 0.7518], ["O", 0.5026, 0.7533, 0.3843], ["O", 0.4115, 0.4, 0.3032], ["O", 0.9054, 0.6753, 0.5034], ["O", 0.7796, 0.5948, 0.5883], ["O", 0.6793, 0.1613, 0.8402], ["O", 0.5444, 0.2865, 0.2562], ["Si", 0.2676, 0.0919, 0.3456], ["O", 0.4003, 0.1011, 0.8312], ["Si", 0.8404, 0.5487, 0.5437], ["Si", 0.7823, 0.7427, 0.5939], ["O", 0.8146, 0.788, 0.2369], ["O", 0.5415, 0.0439, 0.6214], ["Si", 0.0788, 0.6607, 0.6997], ["Si", 0.4064, 0.8528, 0.2511], ["O", 0.4677, 0.6168, 0.5382], ["O", 0.7621, 0.5166, 0.4298], ["Si", 0.5274, 0.1144, 0.8656], ["H", 0.2574, 0.3622, 0.2148], ["H", 0.551, 0.4978, 0.1884], ["H", 0.3978, 0.715, 0.189], ["H", 0.8749, 0.7701, 0.2165], ["H", 0.6394, 0.3147, 0.913], ["H", 0.2302, 0.7952, 0.858], ["H", 0.8816, 0.7774, 0.838], ["H", 0.5181, 0.9311, 0.9039]]}, "structure_after_r2scan": {"lattice_angstrom": [[10.97, 0.0, 0.0], [-5.485, 9.5, 0.0], [0.0, 0.0, 27.71]], "sites_fractional": [["W", 0.1028, 0.6328, 0.0593], ["S", 0.7697, 0.2997, 0.0018], ["S", 0.7694, 0.2995, 0.1153], ["W", 0.2691, 0.9659, 0.0598], ["S", 0.9377, 0.6337, 0.0024], ["S", 0.9358, 0.6325, 0.1158], ["W", 0.1024, 0.1326, 0.059], ["S", 0.7705, 0.7994, 0.0017], ["S", 0.7684, 0.7991, 0.1151], ["W", 0.2684, 0.4653, 0.0583], ["S", 0.9366, 0.133, 0.002], ["S", 0.9353, 0.1323, 0.1154], ["W", 0.4362, 0.7998, 0.0585], ["S", 0.1019, 0.4665, 0.002], ["S", 0.1026, 0.4652, 0.1155], ["W", 0.4353, 0.2986, 0.0588], ["S", 0.1032, 0.9658, 0.0026], ["S", 0.1017, 0.966, 0.116], ["W", 0.6032, 0.633, 0.058], ["S", 0.2689, 0.2984, 0.002], ["S", 0.2691, 0.2997, 0.1155], ["W", 0.7697, 0.9661, 0.0584], ["S", 0.4356, 0.6327, 0.0017], ["S", 0.4356, 0.6313, 0.1142], ["W", 0.6025, 0.1335, 0.0586], ["S", 0.2686, 0.7999, 0.0025], ["S", 0.27, 0.799, 0.1159], ["W", 0.7708, 0.4665, 0.0583], ["S", 0.4333, 0.1306, 0.0028], ["S", 0.4368, 0.1335, 0.116], ["W", 0.9361, 0.7991, 0.0591], ["S", 0.6026, 0.4649, 0.0019], ["S", 0.6039, 0.4666, 0.1143], ["W", 0.9357, 0.2992, 0.0587], ["S", 0.6028, 0.9668, 0.0018], ["S", 0.6036, 0.9672, 0.1148], ["O", 0.2101, 0.1989, 0.4759], ["O", 0.0237, 0.688, 0.7557], ["Si", 0.9978, 0.8787, 0.3709], ["Si", 0.0372, 0.6874, 0.812], ["O", 0.5391, 0.0735, 0.5244], ["Si", 0.2852, 0.4154, 0.2951], ["Si", 0.779, 0.7164, 0.2917], ["O", 0.06, 0.5008, 0.3135], ["O", 0.5959, 0.5895, 0.794], ["Si", 0.1675, 0.2174, 0.531], ["O", 0.5381, 0.583, 0.7048], ["O", 0.4843, 0.7474, 0.7594], ["O", 0.3192, 0.7001, 0.4507], ["O", 0.4693, 0.7856, 0.2115], ["O", 0.0548, 0.6524, 0.4333], ["Si", 0.1854, 0.6396, 0.4153], ["O", 0.683, 0.1635, 0.2952], ["Si", 0.9388, 0.2141, 0.584], ["O", 0.6425, 0.2397, 0.447], ["O", 0.0118, 0.3568, 0.6154], ["Si", 0.8334, 0.9622, 0.7684], ["Si", 0.8218, 0.5291, 0.8634], ["O", 0.3182, 0.571, 0.3085], ["O", 0.5933, 0.8938, 0.5636], ["O", 0.6003, 0.8135, 0.4736], ["O", 0.714, 0.9941, 0.3554], ["O", 0.3697, 0.0872, 0.4613], ["O", 0.4526, 0.0116, 0.2423], ["Si", 0.6007, 0.4446, 0.7848], ["O", 0.3109, 0.2049, 0.3893], ["O", 0.5629, 0.2374, 0.9111], ["Si", 0.3229, 0.1628, 0.7956], ["Si", 0.0811, 0.5226, 0.6007], ["O", 0.1401, 0.0688, 0.6638], ["O", 0.713, 0.4194, 0.5184], ["O", 0.2425, 0.6933, 0.7232], ["O", 0.0251, 0.2281, 0.5336], ["O", 0.1916, 0.1724, 0.8226], ["Si", 0.0449, 0.3912, 0.3556], ["O", 0.2049, 0.3551, 0.2447], ["Si", 0.6558, 0.3887, 0.4635], ["O", 0.9017, 0.706, 0.8391], ["O", 0.6796, 0.4329, 0.8322], ["O", 0.8878, 0.2649, 0.3608], ["O", 0.9171, 0.124, 0.2923], ["O", 0.9428, 0.0942, 0.6167], ["O", 0.9681, 0.5177, 0.5608], ["O", 0.6709, 0.7318, 0.6298], ["Si", 0.529, 0.0933, 0.6759], ["O", 0.5001, 0.4766, 0.2184], ["O", 0.5086, 0.9658, 0.434], ["O", 0.1187, 0.6356, 0.6419], ["O", 0.9592, 0.2176, 0.8261], ["Si", 0.7887, 0.3791, 0.7214], ["Si", 0.0317, 0.1245, 0.8085], ["Si", 0.7932, 0.1345, 0.3241], ["Si", 0.5879, 0.6844, 0.7515], ["O", 0.1857, 0.1224, 0.3036], ["O", 0.2236, 0.5578, 0.5704], ["O", 0.4607, 0.9687, 0.8876], ["O", 0.6688, 0.756, 0.3146], ["O", 0.9886, 0.0896, 0.7503], ["O", 0.7546, 0.7896, 0.5414], ["Si", 0.5178, 0.6439, 0.6545], ["O", 0.7806, 0.1689, 0.5683], ["O", 0.8313, 0.3104, 0.766], ["O", 0.2976, 0.3644, 0.5478], ["O", 0.931, 0.5017, 0.6968], ["O", 0.1431, 0.8422, 0.6864], ["O", 0.6953, 0.449, 0.7397], ["O", 0.9146, 0.7716, 0.3269], ["Si", 0.0479, 0.0297, 0.6157], ["Si", 0.8046, 0.1885, 0.8037], ["Si", 0.3451, 0.5164, 0.5701], ["O", 0.6729, 0.2385, 0.6901], ["O", 0.9634, 0.5348, 0.8397], ["O", 0.7897, 0.501, 0.9178], ["O", 0.387, 0.1033, 0.6737], ["Si", 0.5281, 0.1402, 0.2806], ["Si", 0.9171, 0.6621, 0.4479], ["O", 0.2491, 0.7471, 0.2665], ["Si", 0.2266, 0.0094, 0.6946], ["O", 0.9065, 0.9561, 0.8217], ["O", 0.4053, 0.514, 0.6228], ["O", 0.1878, 0.8089, 0.83], ["O", 0.4956, 0.3634, 0.4572], ["Si", 0.4095, 0.7889, 0.7156], ["O", 0.9483, 0.8614, 0.6104], ["O", 0.2382, 0.7184, 0.363], ["Si", 0.5972, 0.8365, 0.339], ["O", 0.6999, 0.5458, 0.2871], ["Si", 0.0498, 0.1324, 0.3215], ["O", 0.1655, 0.9344, 0.3653], ["Si", 0.6165, 0.0496, 0.5707], ["O", 0.9329, 0.8009, 0.421], ["Si", 0.6067, 0.782, 0.5303], ["Si", 0.3465, 0.2173, 0.4474], ["O", 0.459, 0.7493, 0.6651], ["Si", 0.2174, 0.6426, 0.3115], ["O", 0.7373, 0.0339, 0.7772], ["Si", 0.5179, 0.0893, 0.4681], ["Si", 0.5482, 0.428, 0.2665], ["O", 0.4195, 0.1032, 0.3258], ["O", 0.1411, 0.3132, 0.3346], ["O", 0.1456, 0.0912, 0.5669], ["Si", 0.4848, 0.8086, 0.4374], ["O", 0.4996, 0.8583, 0.3009], ["O", 0.1228, 0.4703, 0.404], ["O", 0.485, 0.9604, 0.7127], ["O", 0.4391, 0.3198, 0.7784], ["O", 0.9858, 0.0229, 0.366], ["O", 0.7485, 0.8148, 0.7418], ["O", 0.2448, 0.0544, 0.7518], ["O", 0.5109, 0.7551, 0.386], ["O", 0.4216, 0.4009, 0.3046], ["O", 0.916, 0.6768, 0.5051], ["O", 0.7877, 0.5986, 0.5895], ["O", 0.6884, 0.1728, 0.8431], ["O", 0.5527, 0.2852, 0.2575], ["Si", 0.2771, 0.0921, 0.3465], ["O", 0.4113, 0.1176, 0.8308], ["Si", 0.8476, 0.5501, 0.5452], ["Si", 0.7924, 0.7479, 0.5938], ["O", 0.8261, 0.7942, 0.24], ["O", 0.5509, 0.055, 0.6211], ["Si", 0.0892, 0.6704, 0.7004], ["Si", 0.4162, 0.8509, 0.2522], ["O", 0.4749, 0.6273, 0.5375], ["O", 0.772, 0.5206, 0.431], ["Si", 0.5353, 0.1308, 0.867], ["H", 0.2613, 0.3654, 0.2165], ["H", 0.5471, 0.4861, 0.1877], ["H", 0.4193, 0.7385, 0.1826], ["H", 0.8801, 0.775, 0.2172], ["H", 0.6452, 0.3346, 0.9123], ["H", 0.2398, 0.8169, 0.8588], ["H", 0.8874, 0.788, 0.8374], ["H", 0.5194, 0.9466, 0.9071]]}, "definitions": "The barrier for holes is the channel's valence edge less the insulator's, and that for electrons is the insulator's conduction edge less the channel's. By our own rule, the glass's valence edge passes over one filled level for every 20 anions, which in oxides usually puts it 0.2 to 0.7 eV under the highest, and with nitrogen can put it further. Its conduction edge passes over up to as many empty levels that are spread over fewer than ten atoms.", "run_times": ["r²SCAN and HSE06 on the channel in our DFT code, 2 runs (3 to 12 atoms): 22 to 28 s each on 16 vCPUs (AMD EPYC, Intel Xeon).", "melt, quench and vibrations of the glass with PET-MAD, 6 runs (117 atoms): 2,438 to 2,602 s each on 4 vCPUs (AMD EPYC).", "r²SCAN relaxation of the glass in our DFT code, 6 runs (117 atoms): 114 to 294 s each on 16 vCPUs (AMD EPYC, Intel Xeon).", "levels of the glass in our DFT code, once with HSE06 and twice with dielectric-dependent PBE0, 6 runs (117 atoms): 205 to 374 s each on 16 vCPUs (AMD EPYC, Intel Xeon).", "melt and quench of the film with PET-MAD, 16 runs (138 atoms): 1,742 to 2,291 s each on 4 vCPUs (AMD EPYC).", "relaxation of the sheet on the film with PET-MAD and D3, 16 runs (174 atoms): 296 to 808 s each on 4 vCPUs (AMD EPYC, Intel Xeon).", "r²SCAN+rVV10 relaxation of the stack in our DFT code, 16 runs (174 atoms): 62 to 359 s each on 16 vCPUs (AMD EPYC, Intel Xeon)."]}